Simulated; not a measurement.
{"formula": "NaCa2IO6", "space_group": "P2_1/c", "property": "orbital make-up of the electronic states", "method": {"name": "r²SCAN, with Löwdin's projections of the states", "program": "our DFT code", "known_error": "In our tests on 61 crystals, our DFT code and VASP agreed within 0.05 eV on a centre and 1 point on a share nine times in ten, but another choice of orbitals often changes a share by 10 to 60% of itself, and typically moves a centre by 0.1 eV, or by 0.3 for an early metal's d and 0.7 for a metal's p."}, "notes": ["Our DFT code projects the states on free atoms' orbitals, made orthogonal by Löwdin's method, and our own script averages over energy, so counts and shares are approximate.", "A shell's centre is the mean energy of the middle 80% of its filled states, over all its element's atoms, and its marks are the means around their 10% and 90% points. Its count includes its share of the bonds, so a formally empty shell has one too.", "What a shell has below the lowest energy that is counted, as in the 2s bands of N, O and F, is left out, so its count can be short.", "Energies are from the valence-band top, and states are counted down to −12 eV. A shell may have gaps between its marks, so its centre is a mean and needn't be a level. Weight in a distant band can pull a mark far out, and the centre too.", "The shares of the highest filled and the lowest empty state are means over any states that are degenerate with them. Those within 0.3 eV can differ, since a flatter band nearby can outweigh that state.", "The empty d shell of Ca is projected on for the shares, and not for the counts.", "The d shell of Ca is wide enough to take in part of the neighbours' states, so its weight in the filled states can be too high.", "These states are calculated without spin–orbit coupling, which would split I 5p.", "The remaining notes are on the crystal's structure and ground state.", "The gap in r²SCAN is typically 20 to 30% too narrow, by our tests."], "caution": "Some of these results are doubtful; see the notes after them.", "values": {"filled_shells": {"I 5p": {"electrons_per_atom": 1.4, "centre_eV": -5.59, "lower_mark_eV": -5.8, "upper_mark_eV": -5.4}, "O 2p": {"electrons_per_atom": 5.1, "centre_eV": -1.86, "lower_mark_eV": -5.0, "upper_mark_eV": -0.3}}, "shares_within_0.3_eV_of_the_valence_band_top_percent": {"O 2p": 97, "Ca 3d": 2, "the rest": 1}, "shares_within_0.3_eV_of_the_conduction_band_bottom_percent": {"O 2p": 45, "Ca 3d": 2, "the rest": 53}, "shares_of_the_highest_filled_state_percent": {"O 2p": 98, "Ca 3d": 1, "the rest": 1}, "shares_of_the_lowest_empty_state_percent": {"O 2p": 40, "Ca 3d": 1, "the rest": 59}}, "structure": {"cell": {"a": 5.517, "b": 5.797, "c": 9.566, "beta": 124.07}, "sites": [["Na", "2a", 0, 0, 0], ["Ca", "4e", 0.2246, 0.0593, 0.7436], ["I", "2d", 0.5, 0, 0.5], ["O", "4e", 0.1769, 0.1749, 0.4543], ["O", "4e", 0.2636, 0.7333, 0.4276], ["O", "4e", 0.3933, 0.0565, 0.2789]], "relaxed_in": "r²SCAN", "starting_structure": "a calculated one from the Materials Project"}, "ground_state": {"method": "r²SCAN", "program": "our DFT code", "energy_above_hull_meV_per_atom": 0, "magnetic_order": "none"}, "notes_on_the_results": {"notes": ["The rest of the states lies in shells that aren't named, such as most elements' outer s, or in no orbital, as between the atoms. At the conduction-band bottom it is so large that the named shells are a poor description. Most metals' empty p shells aren't projected on, so their neighbours' counts and shares take in part of that weight."]}, "run_times": {"this_property": ["Our DFT code, r²SCAN single point with density of states, 2 runs (20 atoms, 100 k-points, 700-point k-mesh for the density of states): 40 to 44 s each on 16 vCPUs (AMD EPYC).", "Of these, the runs added for the analysis of the shells (methods run: r²SCAN) used 12 vCPU-minutes.", "Of these, the runs added for the analysis of the band edges (methods run: r²SCAN) used 11 vCPU-minutes.", "A calculation may also rest on runs that weren't added for it."]}}